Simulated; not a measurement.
{"formula": "Sc3RhAg", "space_group": "Cmcm", "property": "Bader charges", "method": {"name": "r²SCAN, with Bader's analysis of an all-electron density by linearised augmented plane waves (LAPW), on the structure that was relaxed by PAW", "program": "The DFT code, after a first analysis in the DFT code", "known_error": "LAPW is used since a first analysis by PAW showed a very flat density between the atoms. There a small change of the density can create, remove or multiply the electrons outside the atoms, and the DFT code warns that even a small error or strain can change an atom's charge by over 1 e. We give no figure for LAPW's own error, and these values are for one functional, one volume and one k-mesh, and for its default basis. A larger basis can still change or remove a faint maximum."}, "notes": ["Sites are numbered by element in the order of the structure's list, and are given only where an element's atoms differ by 0.05 e or more.", "A Bader charge is not an oxidation state: in a salt it's usually smaller, and in an alloy it also counts how the atoms share the space.", "Our own script averages the atoms' charges, and gives any maximum of the density on a bond between two like atoms of a non-metal or metalloid to those atoms.", "Electrons between the atoms, as in an electride, count as an atom's unless the density has a maximum there.", "The remaining notes are on the crystal's structure and ground state.", "r²SCAN can give a metal moments that are too large, or that the real one lacks, and can choose the wrong order."], "structure": {"cell": {"a": 4.733, "b": 17.311, "c": 4.737}, "sites": [["Sc", "4c", 0, 0.064, 0.25], ["Sc", "4c", 0, 0.2499, 0.25], ["Sc", "4c", 0, 0.4362, 0.25], ["Rh", "4c", 0, 0.6577, 0.25], ["Ag", "4c", 0, 0.8444, 0.25]], "relaxed_in": "r²SCAN", "starting_structure": "a calculated one from the Alexandria database"}, "values": {"mean_charges_e": {"Sc": 1.27, "Rh": -2.14, "Ag": -1.49}, "charges_of_unlike_sites_e": {"Sc1": 1.1, "Sc2": 1.56, "Sc3": 1.14}, "mean_basin_volumes_Å3": {"Sc": 13.6, "Rh": 29.1, "Ag": 25.7}, "electrons_outside_the_atoms_per_formula_unit": 0.18}, "ground_state": {"method": "r²SCAN", "program": "dft", "energy_above_hull_meV_per_atom": 73, "magnetic_order": "ferromagnetic"}, "notes_on_the_results": {"notes": ["The density has maxima away from the nuclei, whose 0.18 electrons per formula unit belong to no atom.", "Those maxima are faint: on the way to a nearby nucleus the density falls by at most 0.42%. The charges of a formula unit's atoms add up to the electrons outside the atoms, and so depend on them too.", "No other run in this record confirms LAPW's figures.", "The LAPW run was spin-polarised, and its cell of 10 atoms ended with an absolute magnetisation of 3.14 μB, for the first analysis's 3.13."]}, "run_times": {"this_property": ["r²SCAN single point with Bader charges (10 atoms, 576 k-points, spin-polarised): 44 s on 16 vCPUs (AMD EPYC).", "r²SCAN all-electron LAPW single point with Bader charges (10 atoms, 576 k-points, spin-polarised): 11 min on 4 vCPUs (Intel Xeon).", "Together these used 57 vCPU-minutes."]}}